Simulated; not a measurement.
{"material": "amorphous Zr₂Al₂O₇", "defect": "Co in place of Al", "method": "These results are calculated by density functional theory, in the hybrid HSE06 unless a key names another functional. The film is modelled by 6 periodic cells, with no surface, which were chosen from 8 for a low energy and a wide gap. First the learned potential PET-MAD-S 1.6 quenched them from the melt at about 60 K/ps, with springs to keep hot anions from pairing. r²SCAN then aged each by keeping whichever of over 100 local disturbances lowered it, and r²SCAN+rVV10 relaxed it to zero stress. Plain r²SCAN then relaxed its atoms once more. Each site is a random Al atom of a cell. The film only relaxes about the defect, and isn't melted or annealed with it, so an impurity that was there during growth may be bonded otherwise. Our plane-wave PAW DFT code relaxed each charge at fixed volume and spin, first in r²SCAN (500 eV) from distorted starts and from the neighbouring charges' structures, and then in HSE06 (450 eV) from the best of those, at Γ. Spin–orbit coupling and zero-point motion are left out. Charged cells have Kumagai and Oba's correction, and vertical levels that of Gake et al., both in our own code, with the film's dielectric constants from perturbation theory in r²SCAN, at Γ in one to three of its cells. A carrier that is trapped away from the defect gets a point charge of its own, even in a neutral cell. With a distant carrier the correction is rough, and can be off by more than the error stated below.", "known_error": "In our tests, mostly on vacancies, H and main-group guests in oxides and nitrides, a site's thermodynamic level in HSE06 moved by 0.05 eV in VASP at the same structures (root mean square), by 0.2 in a cell four times as large, and by 0.2 with 60% more starts, which moved a mean of six sites by 0.1. Most hardly moved, and a few by 1 eV or more. Those starts moved HSE06's vertical levels by 0.4 eV, and formation energies in both HSE06 and r²SCAN by 0.2, apart from two sites in Si₃N₄. Where we compared them, HSE06's gaps of such cells lay from about 1.5 eV under measured ones (SiO₂ and AlN) to about 1 over (Nb₂O₅), so whether a level near an edge is in a real film's gap isn't settled.", "check_against_measurements": "In HSE06, eleven vertical levels in amorphous oxides were 0.9 eV from measured absorption, photoemission and detrapping energies (root mean square), which misses our bar of 0.6, though an absorption also has the attraction that these leave out. The error in a change was 1.2 eV, against 2.1 for predicting none. HSE06's thermodynamic levels in two silicate glasses failed against redox potentials in melts: under 80% of pairs were in order, and changes were worse than predicting none. A melt compensates each charge and these cells don't, and the errors follow the defect's charge, by about 1 eV for each unit.", "definitions": "A level is the Fermi level at which two relaxed charges are equal in energy, whatever barrier lies between them. A vertical level keeps the atoms of its first charge, and has no attraction between electron and hole. Each method's edges are its own highest filled and lowest empty levels of the same cell with nothing added. They can be tail states, and they and the film's own traps can lie on the miscoordinated atoms that a fast quench leaves. U is the level at which a charge gains an electron less that at which it loses one. It is given only at sites where every carrier is on or beside the defect, and the spin on the Co changes in both steps with no bond between anions made or broken, so its mean needn't be the difference of the mean levels. A carrier counts as spread if under about half of it lies in a sphere of 15 atoms' volume. So small a cell can't hold a shallow, hydrogen-like state. A state with no unpaired electron is spin-restricted. Each method has its own state of each charge, which is the lowest that it found, except that one with a spread carrier has to be 0.7 eV lower to count, and one with a carrier trapped elsewhere 0.5 eV. Charges that weren't tried can be lower, as the film itself can trap further carriers. A bond is any contact within 0.45 Å of the covalent radii's sum that no third atom bridges at over 80°. But two cations, or two anions, that have two N or O neighbours in common count as bonded only if they share a filled orbital near the gap. Formation energies have the Fermi level at the method's own valence edge, and exchange atoms with fcc Co and fcc Al. They leave out what the glass itself gained, where undoing the defect shows a gain. If the Co held all the change, its formal valence would be the charge plus 3.", "charges_tried": ["+1", "0", "−1", "−2"], "sites": 6, "levels": [{"charges": "+1/0", "above_valence_edge_in_hse06_ev": {"mean": 0.99, "standard_deviation": 0.32, "sites": 6}, "below_conduction_edge_in_hse06_ev": {"mean": 4.28, "standard_deviation": 0.34, "sites": 6}, "above_valence_edge_by_site_in_hse06_ev": [0.8, 1.15, 0.61, 0.79, 1.14, 1.48], "above_valence_edge_in_r2scan_ev": {"mean": 0.78, "standard_deviation": 0.3, "sites": 6}, "notes_on_hse06": ["At 1 of the 6 sites the spin changes on the atoms beside the Co, and hardly on the Co itself."]}, {"charges": "0/−1", "above_valence_edge_in_hse06_ev": {"mean": 2.31, "standard_deviation": 0.32, "sites": 6}, "below_conduction_edge_in_hse06_ev": {"mean": 2.96, "standard_deviation": 0.46, "sites": 6}, "above_valence_edge_by_site_in_hse06_ev": [1.87, 2.18, 2.1, 2.36, 2.66, 2.7], "above_valence_edge_in_r2scan_ev": {"mean": 1.99, "standard_deviation": 0.37, "sites": 6}}, {"charges": "−1/−2", "above_valence_edge_in_hse06_ev": {"mean": 4.81, "standard_deviation": 0.18, "sites": 6}, "below_conduction_edge_in_hse06_ev": {"mean": 0.46, "standard_deviation": 0.23, "sites": 6}, "above_valence_edge_by_site_in_hse06_ev": [4.72, 5.0, 4.95, 4.66, 4.59, 4.96], "above_valence_edge_where_all_carriers_are_on_or_beside_the_defect_in_hse06_ev": {"mean": 4.83, "standard_deviation": 0.17, "sites": 4}, "above_valence_edge_in_r2scan_ev": {"mean": 3.69, "standard_deviation": 0.21, "sites": 6}, "notes_on_hse06": ["At 2 of the 6 sites a carrier lies mainly on the film's atoms beyond the defect's first neighbours at charge −2, in a trap that the film has anyway or that the defect made."]}], "vertical_levels": [{"from_charge": "+1", "to_charge": "0", "above_valence_edge_in_hse06_ev": {"mean": 2.14, "standard_deviation": 0.29, "sites": 6}, "below_conduction_edge_in_hse06_ev": {"mean": 3.13, "standard_deviation": 0.16, "sites": 6}, "above_valence_edge_by_site_in_hse06_ev": [2.33, 2.25, 1.8, 1.9, 1.99, 2.56]}, {"from_charge": "0", "to_charge": "+1", "above_valence_edge_in_hse06_ev": {"mean": 0.24, "standard_deviation": 0.28, "sites": 3}, "below_conduction_edge_in_hse06_ev": {"mean": 5.05, "standard_deviation": 0.44, "sites": 3}, "above_valence_edge_by_site_in_hse06_ev": [null, -0.08, null, null, 0.31, 0.47], "notes_on_hse06": ["At 3 of the 6 sites there is no value, as a carrier lay away from the defect, the orbital nearest the gap wasn't the defect's, the changed state wasn't found on it, or a calculation failed. The mean leaves such sites out.", "At 1 of the 6 sites it lies within the valence band."]}, {"from_charge": "0", "to_charge": "−1", "above_valence_edge_in_hse06_ev": {"mean": 3.77, "standard_deviation": 0.66, "sites": 6}, "below_conduction_edge_in_hse06_ev": {"mean": 1.5, "standard_deviation": 0.79, "sites": 6}, "above_valence_edge_by_site_in_hse06_ev": [3.0, 3.83, 3.34, 3.42, 4.83, 4.19]}, {"from_charge": "−1", "to_charge": "0", "above_valence_edge_in_hse06_ev": {"mean": 1.13, "standard_deviation": 0.24, "sites": 6}, "below_conduction_edge_in_hse06_ev": {"mean": 4.14, "standard_deviation": 0.36, "sites": 6}, "above_valence_edge_by_site_in_hse06_ev": [0.78, 1.09, 0.98, 1.26, 1.18, 1.48]}, {"from_charge": "−1", "to_charge": "−2", "above_valence_edge_in_hse06_ev": {"mean": 5.65, "sites": 1}, "below_conduction_edge_in_hse06_ev": {"mean": -0.11, "sites": 1}, "above_valence_edge_by_site_in_hse06_ev": [5.65, null, null, null, null, null], "notes_on_hse06": ["At 1 of the 6 sites it lies within the conduction band.", "At 5 of the 6 sites there is no value, as a carrier lay away from the defect, the orbital nearest the gap wasn't the defect's, the changed state wasn't found on it, or a calculation failed. The mean leaves such sites out."]}, {"from_charge": "−2", "to_charge": "−1", "above_valence_edge_in_hse06_ev": {"mean": 3.31, "standard_deviation": 0.29, "sites": 4}, "below_conduction_edge_in_hse06_ev": {"mean": 1.99, "standard_deviation": 0.19, "sites": 4}, "above_valence_edge_by_site_in_hse06_ev": [3.58, 3.47, 3.28, 2.93, null, null], "notes_on_hse06": ["At 2 of the 6 sites there is no value, as a carrier lay away from the defect, the orbital nearest the gap wasn't the defect's, the changed state wasn't found on it, or a calculation failed. The mean leaves such sites out."]}], "u_by_charge_in_hse06_ev": {"0": {"mean": 1.37, "standard_deviation": 0.23, "sites": 5}, "−1": {"mean": 2.7, "standard_deviation": 0.27, "sites": 4}}, "states_in_hse06": [{"charge": "+1", "sites_by_where_its_carriers_lie": {"on or beside the defect": 6}, "sites_where_it_is_the_lowest_of_the_charges_tried_somewhere_in_the_gap": 6, "sites_by_unpaired_electrons": {"3": 3, "1": 2, "5": 1}, "sites_by_element_with_most_spin": {"Co": 6}, "spin_on_the_added_Co_where_the_state_has_unpaired_electrons": {"mean": 2.05, "standard_deviation": 0.89, "sites": 6}, "bonds_of_the_added_Co": {"O": {"mean_number": 5.3, "mean_length_angstrom": 1.86}}, "formation_energy_in_r2scan_ev": {"mean": 4.74, "standard_deviation": 0.44, "sites": 6}}, {"charge": "0", "sites_by_where_its_carriers_lie": {"on or beside the defect": 6}, "sites_where_it_is_the_lowest_of_the_charges_tried_somewhere_in_the_gap": 6, "sites_by_unpaired_electrons": {"4": 3, "2": 2, "0": 1}, "sites_by_element_with_most_spin": {"Co": 5}, "spin_on_the_added_Co_where_the_state_has_unpaired_electrons": {"mean": 2.66, "standard_deviation": 0.69, "sites": 5}, "bonds_of_the_added_Co": {"O": {"mean_number": 4.8, "mean_length_angstrom": 1.89}}, "formation_energy_in_r2scan_ev": {"mean": 5.51, "standard_deviation": 0.26, "sites": 6}}, {"charge": "−1", "sites_by_where_its_carriers_lie": {"on or beside the defect": 6}, "sites_where_it_is_the_lowest_of_the_charges_tried_somewhere_in_the_gap": 6, "sites_by_unpaired_electrons": {"3": 6}, "sites_by_element_with_most_spin": {"Co": 6}, "spin_on_the_added_Co_where_the_state_has_unpaired_electrons": {"mean": 2.71, "standard_deviation": 0.02, "sites": 6}, "bonds_of_the_added_Co": {"O": {"mean_number": 4.8, "mean_length_angstrom": 2.02}}, "formation_energy_in_r2scan_ev": {"mean": 7.5, "standard_deviation": 0.37, "sites": 6}}, {"charge": "−2", "sites_by_where_its_carriers_lie": {"on or beside the defect": 4, "some trapped elsewhere in the film": 2}, "sites_where_it_is_the_lowest_of_the_charges_tried_somewhere_in_the_gap": 6, "sites_by_unpaired_electrons": {"2": 4, "4": 2}, "sites_by_element_with_most_spin": {"Co": 6}, "the_guests_spin_and_bonds_are_of": "the 4 of these sites with no carrier elsewhere", "spin_on_the_added_Co_where_the_state_has_unpaired_electrons": {"mean": 2.17, "standard_deviation": 0.12, "sites": 4}, "bonds_of_the_added_Co": {"O": {"mean_number": 4.5, "mean_length_angstrom": 2.07}, "Zr": {"mean_number": 0.2, "mean_length_angstrom": 2.65}}, "formation_energy_in_r2scan_ev": {"mean": 11.19, "standard_deviation": 0.51, "sites": 6}}], "film": {"cells": 6, "atoms_in_a_cell": {"Al": 20, "O": 70, "Zr": 20}, "atoms_of_all_its_cells_by_number_of_bonds_in_r2scan": {"Al": {"4": 47, "5": 56, "6": 17}, "O": {"2": 7, "3": 295, "4": 111, "5": 7}, "Zr": {"5": 6, "6": 38, "7": 58, "8": 18}}, "density_in_r2scan_rvv10_g_per_cm3": 4.6, "static_dielectric_constant_in_r2scan": 15.85, "electronic_dielectric_constant_in_r2scan": 3.96, "gap_in_hse06_ev": 5.27, "gap_in_r2scan_ev": 4.08, "cells_found_to_trap_one_hole_stably_with_nothing_added_in_hse06": "6 of 6", "level_of_that_hole_above_valence_edge_in_hse06_ev": {"mean": 0.92, "standard_deviation": 0.11, "sites": 6}, "cells_found_to_trap_one_electron_stably_with_nothing_added_in_hse06": "6 of 6", "level_of_that_electron_above_valence_edge_in_hse06_ev": {"mean": 4.69, "standard_deviation": 0.18, "sites": 6}}, "run_times": ["a batch of r²SCAN relaxations in our DFT code, 108 runs (110 atoms): 10 to 596 s each on 16 vCPUs (AMD EPYC).", "a batch of HSE06 relaxations in our DFT code, 46 runs (110 atoms): 32 to 1,259 s each on 16 vCPUs (AMD EPYC).", "a batch of HSE06 single points in our DFT code, 6 runs (110 atoms): 364 to 536 s each on 16 vCPUs (AMD EPYC)."]}